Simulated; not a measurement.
{"formula": "MnS", "space_group": "F-43m", "property": "refractive index and optical absorption", "method": {"name": "r²SCAN by independent particles, moved to HSE06's gap, without excitons, local fields, phonons or spin–orbit coupling", "program": "dft", "known_error": "We have no test on magnets, and in our tests on 54 other crystals with direct gaps over 1.2 eV, it missed the refractive index measured below the gap by 3% on average."}, "notes": ["In a magnet one shift for all transitions is crude, and those within an ion's own shell, which colour many such crystals, are missing. Its magnetic order, with its orbitals, has less symmetry than the given structure, and so adds to any difference between polarisations. Domains, or warmth, would average that part out.", "The onsets share the error of HSE06's gap. In our tests on eight chalcogenides of divalent manganese, HSE06 missed the measured gap by 0.3 eV on average, and was about 1 eV too narrow in the one oxide.", "The remaining notes are on the crystal's structure and ground state.", "r²SCAN can choose the wrong magnetic order, or give one to a crystal that really has none."], "caution": "Some of these results are doubtful; see the notes after them.", "structure": {"cell": {"a": 5.541}, "sites": [["Mn", "4a", 0, 0, 0], ["S", "4c", 0.25, 0.25, 0.25]], "relaxed_in": "r²SCAN", "starting_structure": "a measured one from the Crystallography Open Database"}, "values": {"refractive_index_at_long_wavelengths": 2.31, "electronic_permittivity": 5.34, "refractive_index_at_589_nm": 2.43, "abbe_number": 14, "onset_of_direct_absorption_at_1_per_μm_eV": 3.68, "onset_above_band_gap_eV": 0.32, "onset_of_direct_absorption_at_10_per_μm_eV": 3.98, "direct_absorption_at_589_nm_per_μm": 0, "efficiency_of_an_ideal_solar_cell_0.5_μm_thick_by_direct_absorption_percent": 0.7}, "measured": ["Measured on MnS (α, Fm-3m): electronic permittivity 6.2.", "Measured on MnS (α): electronic permittivity 6.8 (polycrystal, polished pressed powder, infrared reflectivity dispersion analysis).", "Measured on MnS (alabandite, Fm-3m): refractive index 2.7 (at 671 nm).", "Measured on MnS (α, Fm-3m): refractive index 2.646 (single crystal, at 1500 nm, from optical transmission).", "Measured on MnS (Fm-3m): refractive index 2.7 (at 589 nm, 298 K)."], "ground_state": {"method": "r²SCAN", "program": "dft", "energy_above_hull_meV_per_atom": 0, "magnetic_order": "antiferromagnetic"}, "notes_on_the_results": {"notes": ["Every transition is moved up by 1.21 eV, which makes the least direct gap 3.38 eV, as in HSE06. The band gap in HSE06 is 3.36 eV, and without phonons nothing is absorbed between the two.", "The transition across r²SCAN's least direct gap is forbidden or nearly so: its Kane energy 2|p|²/m is under 0.01 eV. The first transition at that point whose mean Kane energy is 1 eV or more lies 1.16 eV higher.", "Some polarisation reaches 1 per μm at 3.65 eV, and at 3.74 eV all of them do, a spread of 0.09 eV.", "Up to 10 eV, the mean ε₂, smoothed, has peaks of 9.2 at 4.5 eV, 7.7 at 5.5 eV and 5.7 at 8.2 eV.", "The order of its spins splits polarisations that the given structure makes alike, so the spread of the onsets is unsure, and the birefringence may owe something to that order.", "The remaining notes are on the crystal's structure and ground state.", "In its magnetic order, a distortion strains the crystal by up to 0.5%, which is averaged out in the structure that is given.", "Without a U, the gap in r²SCAN of a compound with moments on an open d shell can be several times too narrow."]}, "run_times": {"this_property": ["HSE06 single point with band energies (8 atoms, 75 k-points, bands at 3 k-points, spin-polarised): 1.9 min on 16 vCPUs (Intel Xeon).", "r²SCAN single point with independent-particle optics, 2 runs (8 atoms, 256 k-points, spin-polarised): 34 s (1 k-point for the optics, 34 empty bands) and 4.2 min (53 empty bands) on 4 vCPUs (AMD EPYC).", "Together these used 49 vCPU-minutes."]}}